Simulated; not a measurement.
{"formula": "La2Cu3AuGa4", "space_group": "P-4m2", "property": "orbital make-up of the electronic states", "method": {"name": "r²SCAN, with Löwdin's projections of the states", "program": "our DFT code", "known_error": "In our tests on 61 crystals, our DFT code and VASP agreed within 0.05 eV on a centre and 1 point on a share nine times in ten, but another choice of orbitals often changes a share by 10 to 60% of itself, and typically moves a centre by 0.1 eV, or by 0.3 for an early metal's d and 0.7 for a metal's p."}, "notes": ["Our DFT code projects the states on free atoms' orbitals, made orthogonal by Löwdin's method, and our own script averages over energy, so counts and shares are approximate.", "A shell's centre is the mean energy of the middle 80% of its filled states, over all its element's atoms, and its marks are the means around their 10% and 90% points. Its count includes its share of the bonds, so a formally empty shell has one too.", "Energies are from the Fermi level, and states are counted down to −12 eV, or −17 for La 5d, Ga 4s and Ga 4p. A shell may have gaps between its marks, so its centre is a mean and needn't be a level. Weight in a distant band can pull a mark far out, and the centre too.", "Densities of states are of both spins, and are converged to about 5%, except beside narrow peaks and in dips. Those at the Fermi level are averaged over about 0.1 eV, so beside a steep edge they take in its tail.", "The rest of the states lies in shells that aren't named, such as most elements' outer s, or in no orbital, as between the atoms. Most metals' empty p shells aren't projected on, so their neighbours' counts and shares take in part of that weight.", "The d shell of La is wide enough to take in part of the neighbours' states, so its weight in the filled states and at the Fermi level can be too high.", "The f shell of La is empty in the free atom, so its count is mixed in from other states, and its weight in the filled states and at the Fermi level depends much on the projection.", "These states are calculated without spin–orbit coupling, which would split Au 5d."], "values": {"filled_shells": {"La 5d": {"electrons_per_atom": 2.2, "centre_eV": -2.31, "lower_mark_eV": -6.8, "upper_mark_eV": -0.2}, "La 4f": {"electrons_per_atom": 0.2, "centre_eV": -1.75, "lower_mark_eV": -5.0, "upper_mark_eV": -0.2}, "Cu 3d": {"electrons_per_atom": 9.7, "centre_eV": -3.19, "lower_mark_eV": -3.9, "upper_mark_eV": -2.4}, "Au 5d": {"electrons_per_atom": 9.5, "centre_eV": -5.09, "lower_mark_eV": -6.2, "upper_mark_eV": -3.5}, "Ga 4s": {"electrons_per_atom": 1.2, "centre_eV": -6.32, "lower_mark_eV": -8.5, "upper_mark_eV": -1.9}, "Ga 4p": {"electrons_per_atom": 2.4, "centre_eV": -2.53, "lower_mark_eV": -6.5, "upper_mark_eV": -0.3}}, "states_at_the_fermi_level_per_eV_per_atom": 0.6, "mean_states_per_eV_per_atom_in_ranges_from_the_fermi_level": {"−1.5 to 0 eV": 0.56, "−0.3 to 0 eV": 0.6, "0 to 0.3 eV": 0.48, "0 to 1.5 eV": 0.37}, "shares_at_the_fermi_level_percent": {"Ga 4p": 40, "La 5d": 37, "Cu 3d": 8, "La 4f": 3, "Ga 4s": 3, "Au 5d": 2, "the rest": 7}, "states_at_the_fermi_level_per_eV_per_atom_of_its_element": {"La 5d": 1.1, "La 4f": 0.093, "Cu 3d": 0.16, "Au 5d": 0.15, "Ga 4s": 0.043, "Ga 4p": 0.6}}, "structure": {"cell": {"a": 4.308, "c": 10.195}, "sites": [["La", "2g", 0, 0.5, 0.2536], ["Cu", "1a", 0, 0, 0], ["Cu", "2g", 0, 0.5, 0.6239], ["Au", "1b", 0.5, 0.5, 0], ["Ga", "1c", 0.5, 0.5, 0.5], ["Ga", "1d", 0, 0, 0.5], ["Ga", "2g", 0, 0.5, 0.863]], "relaxed_in": "r²SCAN", "starting_structure": "a calculated one from the Alexandria database"}, "ground_state": {"method": "r²SCAN", "program": "our DFT code", "energy_above_hull_meV_per_atom": 35, "magnetic_order": "none"}, "notes_on_the_results": {"notes": ["Within 1.5 eV of the Fermi level the density of states, per eV and atom and averaged over about 0.1 eV, is highest (0.71) at −0.45 eV. It stays above half of that from −2.03 to +0.53 eV, which reaches beyond those 1.5 eV. Within 1.5 eV of the Fermi level it is lowest (0.27) at the upper end of that range."]}, "run_times": {"this_property": ["Our DFT code, r²SCAN single point with density of states (10 atoms, 256 k-points, 1,575-point k-mesh for the density of states): 30 s on 16 vCPUs (AMD EPYC)."]}}